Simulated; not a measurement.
{"formula": "Ti11Au4Zn9", "space_group": "Cmmm", "property": "orbital make-up of the electronic states", "method": {"name": "r²SCAN, with Löwdin's projections of the states", "program": "our DFT code", "known_error": "In our tests on 61 crystals, our DFT code and VASP agreed within 0.05 eV on a centre and 1 point on a share nine times in ten, but another choice of orbitals often changes a share by 10 to 60% of itself, and typically moves a centre by 0.1 eV, or by 0.3 for an early metal's d and 0.7 for a metal's p."}, "notes": ["Our DFT code projects the states on free atoms' orbitals, made orthogonal by Löwdin's method, and our own script averages over energy, so counts and shares are approximate.", "A shell's centre is the mean energy of the middle 80% of its filled states, over all its element's atoms, and its marks are the means around their 10% and 90% points. Its count includes its share of the bonds, so a formally empty shell has one too.", "In our tests against measurement (in arXiv:1505.05245 and arXiv:2007.11150), r²SCAN put the d states of Zn and Cd 1.6 to 3.2 eV too high.", "Energies are from the Fermi level, and states are counted down to −12 eV, or −17 for Ti 3d and Zn 3d. A shell may have gaps between its marks, so its centre is a mean and needn't be a level. Weight in a distant band can pull a mark far out, and the centre too.", "Densities of states are of both spins, and are converged to about 5%, except beside narrow peaks and in dips. Those at the Fermi level are averaged over about 0.1 eV, so beside a steep edge they take in its tail.", "The rest of the states lies in shells that aren't named, such as most elements' outer s, or in no orbital, as between the atoms. Most metals' empty p shells aren't projected on, so their neighbours' counts and shares take in part of that weight.", "These states are calculated without spin–orbit coupling, which would split Au 5d.", "The remaining notes are on the crystal's structure and ground state.", "r²SCAN can give a metal moments that are too large, or that the real one lacks, and can choose the wrong order."], "caution": "The crystal's structure or ground state is in some doubt; see the notes after the results.", "values": {"filled_shells": {"Ti 3d": {"electrons_per_atom": 3.1, "centre_eV": -1.6, "lower_mark_eV": -5.0, "upper_mark_eV": -0.3}, "Au 5d": {"electrons_per_atom": 9.6, "centre_eV": -5.49, "lower_mark_eV": -6.6, "upper_mark_eV": -4.1}, "Zn 3d": {"electrons_per_atom": 9.9, "centre_eV": -7.36, "lower_mark_eV": -7.6, "upper_mark_eV": -7.0}}, "states_at_the_fermi_level_per_eV_per_atom": 0.5, "mean_states_per_eV_per_atom_in_ranges_from_the_fermi_level": {"−1.5 to 0 eV": 0.75, "−0.3 to 0 eV": 0.59, "0 to 0.3 eV": 0.52, "0 to 1.5 eV": 0.89}, "shares_at_the_fermi_level_percent": {"Ti 3d": 75, "Au 5d": 3, "Zn 3d": 1, "the rest": 21}, "states_at_the_fermi_level_per_eV_per_atom_of_its_element": {"Ti 3d": 0.82, "Au 5d": 0.091, "Zn 3d": 0.012}}, "structure": {"cell": {"a": 12.777, "b": 20.536, "c": 2.933}, "sites": [["Ti", "2a", 0, 0, 0], ["Ti", "4g", 0.2232, 0, 0], ["Ti", "4i", 0, 0.1823, 0], ["Ti", "4i", 0, 0.3686, 0], ["Ti", "8p", 0.2215, 0.1829, 0], ["Au", "8q", 0.1687, 0.408, 0.5], ["Zn", "2c", 0.5, 0, 0.5], ["Zn", "8q", 0.1056, 0.2748, 0.5], ["Zn", "8q", 0.11, 0.0909, 0.5]], "relaxed_in": "r²SCAN", "starting_structure": "a calculated one from the Alexandria database"}, "ground_state": {"method": "r²SCAN", "program": "our DFT code", "energy_above_hull_meV_per_atom": 63, "magnetic_order": "ferrimagnetic", "kind_of_order_is_decided_in_this_method": false}, "notes_on_the_results": {"notes": ["Within 1.5 eV of the Fermi level the density of states, per eV and atom and averaged over about 0.1 eV, is highest (1.32) at +1.30 eV. Within 1.5 eV of the Fermi level it is lowest (0.50) at +0.05 eV.", "The remaining notes are on the crystal's structure and ground state.", "The magnetic order is undecided, since the lowest states are too close to rank with confidence."]}, "run_times": {"this_property": ["Our DFT code, r²SCAN single point with density of states (24 atoms, 192 k-points, 792-point k-mesh for the density of states, spin-polarised): 2.6 min on 16 vCPUs (AMD EPYC)."]}}